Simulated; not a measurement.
{"series": "Ions by the loss of H from AsHBrₙ, in the gas", "what_changes": "the number of Br ligands, n", "about": "These values are gathered from the members' own records, and the series may have further members that aren't given here. A pair of members is compared in the methods that have both. The methods disagree on it if two put it in opposite orders, each by more than any stated margin, and it's otherwise too close to tell if one is within that margin. Signs are counted likewise. A percentage is null where the mean size is within the margin. Agreement between methods doesn't show that they're right.", "quantities": [{"quantity": "the threshold at 0 K of dissociative attachment, with the electron on what is lost, in eV", "methods_and_checks": ["A threshold is the least energy that an electron has to bring for the parts at rest, with no barrier or resonance calculated, and a negative one means that the step gives out energy. Single points in PySCF, in a triple-zeta basis with diffuse functions (quadruple zeta for CCSD(T)), on ωB97X-D3(BJ) structures, with a shared spin–orbit shift and, unless the value is vertical, zero-point energy. A member may never have been made. Each ion has the lowest form that any start reached. Other isomers weren't searched for, and may lie lower. Thresholds of attachment aren't checked against measurements."], "members": [{"member": "e⁻ + AsH → As + H⁻", "ωB97M-V": 2.01, "PBE0-D3(BJ)": 2.15, "r²SCAN-D4": 2.15, "B2GP-PLYP-D3(BJ)": 2.17, "CCSD(T)": 1.96}, {"member": "e⁻ + AsHBr → AsBr + H⁻", "ωB97M-V": 1.99, "PBE0-D3(BJ)": 2.1, "r²SCAN-D4": 2.05, "B2GP-PLYP-D3(BJ)": 2.15, "CCSD(T)": 2.0}, {"member": "e⁻ + AsHBr2 → AsBr2 + H⁻", "ωB97M-V": 1.97, "PBE0-D3(BJ)": 2.05, "r²SCAN-D4": 1.97, "B2GP-PLYP-D3(BJ)": 2.14, "CCSD(T)": 2.04}], "agreement": {"margin": 0.05, "all methods": {"on_each_member's_sign": {"agree": 3, "disagree": 0}, "on_each_pair's_order": {"agree": 0, "disagree": 1, "too_close_to_tell": 2}}, "PBE0-D3(BJ) against ωB97M-V": {"on_each_member's_sign": {"agree": 3, "disagree": 0}, "on_each_pair's_order": {"agree": 0, "disagree": 0, "too_close_to_tell": 3}, "mean_difference": 0.11, "mean_absolute_difference_as_percent_of_the_mean_size": 5.5, "mean_absolute_difference_in_changes_between_members_as_percent_of_their_mean_size": null}, "r²SCAN-D4 against ωB97M-V": {"on_each_member's_sign": {"agree": 3, "disagree": 0}, "on_each_pair's_order": {"agree": 0, "disagree": 0, "too_close_to_tell": 3}, "mean_difference": 0.0667, "mean_absolute_difference_as_percent_of_the_mean_size": 3.4, "mean_absolute_difference_in_changes_between_members_as_percent_of_their_mean_size": null}, "B2GP-PLYP-D3(BJ) against ωB97M-V": {"on_each_member's_sign": {"agree": 3, "disagree": 0}, "on_each_pair's_order": {"agree": 0, "disagree": 0, "too_close_to_tell": 3}, "mean_difference": 0.163, "mean_absolute_difference_as_percent_of_the_mean_size": 8.2, "mean_absolute_difference_in_changes_between_members_as_percent_of_their_mean_size": null}, "CCSD(T) against ωB97M-V": {"on_each_member's_sign": {"agree": 3, "disagree": 0}, "on_each_pair's_order": {"agree": 0, "disagree": 0, "too_close_to_tell": 3}, "mean_difference": 0.01, "mean_absolute_difference_as_percent_of_the_mean_size": 2.2, "mean_absolute_difference_in_changes_between_members_as_percent_of_their_mean_size": null}}}, {"quantity": "the threshold at 0 K of dissociative ionisation, in eV", "methods_and_checks": ["A threshold is the least energy that an electron has to bring for the parts at rest, with no barrier or resonance calculated, and a negative one means that the step gives out energy. Single points in PySCF, in a triple-zeta basis with diffuse functions (quadruple zeta for CCSD(T)), on ωB97X-D3(BJ) structures, with a shared spin–orbit shift and, unless the value is vertical, zero-point energy. A member may never have been made. Each ion has the lowest form that any start reached. Other isomers weren't searched for, and may lie lower. The check that follows covers only the members that are marked as within it. On 16 measured thresholds of dissociative ionisation (of halomethanes, three hydrides and three carbonyls), ωB97M-V is off by a mean of 0.25 eV (2.1%), which passes the limit of 3% that was set beforehand, as do its trends."], "members": [{"member": "e⁻ + AsH → As⁺ + H + 2 e⁻", "note": "One determinant may give only part of the spin–orbit lowering of the free As⁺, so thresholds that produce it may be too high.", "ωB97M-V": 12.39, "PBE0-D3(BJ)": 12.56, "r²SCAN-D4": 12.8, "B2GP-PLYP-D3(BJ)": 12.36, "CCSD(T)": 12.48}, {"member": "e⁻ + AsHBr → AsBr⁺ + H + 2 e⁻", "ωB97M-V": 11.45, "PBE0-D3(BJ)": 11.47, "r²SCAN-D4": 11.56, "B2GP-PLYP-D3(BJ)": 11.36, "CCSD(T)": 11.47}, {"member": "e⁻ + AsHBr2 → AsBr2⁺ + H + 2 e⁻", "ωB97M-V": 11.14, "PBE0-D3(BJ)": 11.05, "r²SCAN-D4": 11.04, "B2GP-PLYP-D3(BJ)": 11.0, "CCSD(T)": 11.14}], "agreement": {"margin": 0.05, "all methods": {"on_each_member's_sign": {"agree": 3, "disagree": 0}, "on_each_pair's_order": {"agree": 3, "disagree": 0}}, "PBE0-D3(BJ) against ωB97M-V": {"on_each_member's_sign": {"agree": 3, "disagree": 0}, "on_each_pair's_order": {"agree": 3, "disagree": 0}, "mean_difference": 0.0333, "mean_absolute_difference_as_percent_of_the_mean_size": 0.8, "mean_absolute_difference_in_changes_between_members_as_percent_of_their_mean_size": 20.8}, "r²SCAN-D4 against ωB97M-V": {"on_each_member's_sign": {"agree": 3, "disagree": 0}, "on_each_pair's_order": {"agree": 3, "disagree": 0}, "mean_difference": 0.14, "mean_absolute_difference_as_percent_of_the_mean_size": 1.8, "mean_absolute_difference_in_changes_between_members_as_percent_of_their_mean_size": 40.8}, "B2GP-PLYP-D3(BJ) against ωB97M-V": {"on_each_member's_sign": {"agree": 3, "disagree": 0}, "on_each_pair's_order": {"agree": 3, "disagree": 0}, "mean_difference": -0.0867, "mean_absolute_difference_as_percent_of_the_mean_size": 0.7, "mean_absolute_difference_in_changes_between_members_as_percent_of_their_mean_size": 8.8}, "CCSD(T) against ωB97M-V": {"on_each_member's_sign": {"agree": 3, "disagree": 0}, "on_each_pair's_order": {"agree": 3, "disagree": 0}, "mean_difference": 0.0367, "mean_absolute_difference_as_percent_of_the_mean_size": 0.3, "mean_absolute_difference_in_changes_between_members_as_percent_of_their_mean_size": 7.2}}}, {"quantity": "the threshold at 0 K of dissociative attachment, with the electron on what remains, in eV", "methods_and_checks": ["A threshold is the least energy that an electron has to bring for the parts at rest, with no barrier or resonance calculated, and a negative one means that the step gives out energy. Single points in PySCF, in a triple-zeta basis with diffuse functions (quadruple zeta for CCSD(T)), on ωB97X-D3(BJ) structures, with a shared spin–orbit shift and, unless the value is vertical, zero-point energy. A member may never have been made. Each ion has the lowest form that any start reached. Other isomers weren't searched for, and may lie lower. Thresholds of attachment aren't checked against measurements."], "members": [{"member": "e⁻ + AsH → As⁻ + H", "ωB97M-V": 1.98, "PBE0-D3(BJ)": 1.95, "r²SCAN-D4": 1.98, "B2GP-PLYP-D3(BJ)": 1.97, "CCSD(T)": 1.97}, {"member": "e⁻ + AsHBr → AsBr⁻ + H", "ωB97M-V": 1.35, "PBE0-D3(BJ)": 1.36, "r²SCAN-D4": 1.42, "B2GP-PLYP-D3(BJ)": 1.34, "CCSD(T)": 1.34}, {"member": "e⁻ + AsHBr2 → AsBr2⁻ + H", "note": "The methods disagree on the spin of AsBr2⁻: the triplet is lower in PBE0-D3(BJ) and r²SCAN-D4, by up to 0.12 eV. The relaxed AsBr2⁻ is taken as the singlet in every method.", "ωB97M-V": 0.82, "PBE0-D3(BJ)": 0.85, "r²SCAN-D4": 0.91, "B2GP-PLYP-D3(BJ)": 0.81, "CCSD(T)": 0.81}], "agreement": {"margin": 0.05, "all methods": {"on_each_member's_sign": {"agree": 3, "disagree": 0}, "on_each_pair's_order": {"agree": 3, "disagree": 0}}, "PBE0-D3(BJ) against ωB97M-V": {"on_each_member's_sign": {"agree": 3, "disagree": 0}, "on_each_pair's_order": {"agree": 3, "disagree": 0}, "mean_difference": 0.00333, "mean_absolute_difference_as_percent_of_the_mean_size": 1.7, "mean_absolute_difference_in_changes_between_members_as_percent_of_their_mean_size": 5.2}, "r²SCAN-D4 against ωB97M-V": {"on_each_member's_sign": {"agree": 3, "disagree": 0}, "on_each_pair's_order": {"agree": 3, "disagree": 0}, "mean_difference": 0.0533, "mean_absolute_difference_as_percent_of_the_mean_size": 3.9, "mean_absolute_difference_in_changes_between_members_as_percent_of_their_mean_size": 7.8}, "B2GP-PLYP-D3(BJ) against ωB97M-V": {"on_each_member's_sign": {"agree": 3, "disagree": 0}, "on_each_pair's_order": {"agree": 3, "disagree": 0}, "mean_difference": -0.01, "mean_absolute_difference_as_percent_of_the_mean_size": 0.7, "mean_absolute_difference_in_changes_between_members_as_percent_of_their_mean_size": 0.0}, "CCSD(T) against ωB97M-V": {"on_each_member's_sign": {"agree": 3, "disagree": 0}, "on_each_pair's_order": {"agree": 3, "disagree": 0}, "mean_difference": -0.01, "mean_absolute_difference_as_percent_of_the_mean_size": 0.7, "mean_absolute_difference_in_changes_between_members_as_percent_of_their_mean_size": 0.0}}}]}